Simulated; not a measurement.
{"material": "amorphous Ta₄₆Ti₃₈Ge₁₆ oxide", "nominal_atomic_percent": {"Ge": 4.95, "O": 69.04, "Ta": 14.24, "Ti": 11.76}, "how_its_cells_were_made": "The learned potential PET-MAD-S 1.6 cooled 6 melts of about 99 atoms (starting temperature 3800 to 4500 K) at 84 to 98 K/ps, with its pressure corrected to DFT's, to 45% of their starting temperature, and then to 300 K in a few ps. VASP, in r²SCAN+rVV10 without spin, then relaxed each glass's atoms and volume at 0 K. Springs kept the hot anions from pairing. So fast a quench leaves more disorder than a real glass has, and the composition may really crystallise or unmix.", "cell": "Number 4 of 6. One cell's values scatter about the glass's.", "atoms_in_the_cell": {"Ge": 5, "O": 69, "Ta": 14, "Ti": 12}, "structure": {"method": "A learned potential's quench, last relaxed in r²SCAN+rVV10 by our DFT code.", "cubic_cell_side_angstrom": 10.89, "positions_angstrom": {"Ge": [[10.24, 5.56, 9.96], [9.7, 6.05, 6.67], [1.88, 3.48, 8.96], [8.28, 7.98, 5.02], [0.33, 0.79, 7.26]], "O": [[7.18, 7.03, 4.09], [7.27, 9.25, 5.97], [8.0, 0.82, 8.82], [0.2, 4.41, 8.88], [9.18, 4.35, 6.53], [1.24, 0.53, 5.73], [4.14, 10.15, 2.11], [7.64, 6.73, 10.19], [0.55, 6.69, 10.52], [4.87, 5.29, 3.77], [1.98, 8.85, 0.81], [0.55, 6.04, 6.47], [10.01, 4.02, 4.01], [2.58, 3.8, 2.48], [0.3, 3.06, 2.06], [2.32, 1.18, 2.93], [8.2, 7.09, 6.72], [1.88, 0.35, 0.64], [9.75, 10.56, 7.0], [10.02, 2.07, 6.28], [5.83, 1.91, 2.19], [6.49, 6.89, 1.5], [5.65, 5.31, 8.84], [5.91, 10.73, 7.55], [3.77, 9.34, 7.03], [7.87, 4.59, 2.55], [5.75, 1.59, 9.71], [1.6, 2.94, 4.83], [6.82, 4.01, 10.58], [3.88, 1.26, 6.36], [7.3, 10.14, 2.22], [9.02, 9.22, 4.0], [9.72, 6.84, 4.92], [0.16, 10.5, 2.53], [3.55, 2.82, 8.67], [5.69, 2.74, 7.28], [2.38, 6.27, 1.2], [3.48, 0.09, 9.36], [2.54, 8.25, 9.29], [6.89, 3.39, 4.91], [8.52, 2.22, 0.72], [5.67, 0.34, 4.5], [0.49, 8.7, 5.74], [8.38, 9.25, 8.73], [9.06, 10.6, 0.41], [1.44, 8.29, 3.14], [5.13, 7.41, 5.64], [0.11, 9.63, 9.79], [9.45, 6.32, 8.55], [2.77, 10.21, 4.38], [7.63, 1.3, 5.91], [0.34, 6.04, 2.96], [8.6, 3.31, 8.86], [10.46, 1.28, 8.85], [6.03, 7.93, 8.24], [4.49, 6.79, 10.54], [4.32, 2.61, 4.26], [2.73, 5.1, 9.13], [9.96, 8.14, 1.54], [1.15, 2.62, 7.58], [3.97, 4.95, 6.47], [9.63, 4.74, 0.47], [2.64, 7.65, 5.45], [3.76, 2.45, 0.89], [1.44, 2.87, 10.52], [5.32, 4.72, 1.43], [8.78, 2.0, 3.33], [1.52, 10.4, 7.86], [2.15, 5.51, 4.46]], "Ta": [[0.88, 7.03, 4.75], [9.28, 3.48, 1.97], [4.59, 1.08, 8.27], [2.14, 9.56, 6.08], [2.13, 10.12, 2.41], [1.93, 9.93, 9.96], [2.66, 6.63, 10.28], [8.75, 2.87, 4.99], [7.9, 10.75, 7.1], [9.36, 9.74, 2.2], [4.46, 3.38, 2.39], [7.47, 2.39, 10.05], [6.1, 5.81, 10.8], [5.74, 0.11, 2.67]], "Ti": [[0.81, 7.23, 1.67], [7.78, 7.56, 8.58], [5.69, 2.04, 5.47], [9.48, 10.59, 9.61], [1.06, 4.13, 3.59], [10.07, 3.16, 7.84], [3.9, 6.13, 5.12], [6.53, 5.84, 2.93], [1.97, 2.24, 1.21], [5.45, 8.75, 6.77], [2.65, 1.48, 4.8], [4.66, 4.21, 7.93]]}}, "density": {"method": "The volume that VASP's r²SCAN+rVV10 gave after the learned potential's quench.", "known_error": "It was 4% from the measured density (root mean square) in 45 oxide glasses and dense films.", "g_per_cm3": 5.88}, "thermal_conductivity": {"method": "Calculated by the harmonic theory of Allen and Feldman, in r²SCAN+rVV10 without spin, by our plane-wave PAW DFT code. That relaxed the cell's atoms again at its volume, to 0.003 eV/Å, and found its force constants by perturbation theory, at 500 eV and Γ. They were interpolated to 4×4×4 wavevectors, with the long-ranged forces of the Born charges. A mode's diffusivity sums its couplings to the others by the heat flux, and we gave that sum's delta function a Gaussian's standard deviation of 1.2 meV, which is four spacings of the lower half of the modes. The modes have Bose–Einstein statistics, and the structure is frozen at every temperature. Anharmonicity, the long free paths of sound waves, any electrons' heat and a film's interfaces are left out.", "known_error": "It usually reads low, and it failed its check on films. For about 55 bulk oxide glasses at room temperature, it gave a median 0.8 of the measured value, and 0.65 to 1.1 for eight in ten. About a quarter of those were measured as diffusivities, which we multiplied by our own heat capacities. For 19 oxide and nitride films the median was 0.8 too, but that range was 0.5 to 1.6, and it predicted the changes between one laboratory's films no better than assuming none. In–Zn and In–Ga–Zn oxides read 0.45 to 0.75, and no oxide of Hf or Zr could be checked. Other temperatures are nearly unchecked, and the cold values can be much lower still, as Si₃N₄'s was at 100 K.", "at_300_k_w_per_m_k": 0.813, "along_x_y_and_z_at_300_k_w_per_m_k": [0.891, 0.747, 0.802], "by_temperature_w_per_m_k": {"100 K": 0.4, "150 K": 0.556, "200 K": 0.669, "250 K": 0.752, "300 K": 0.813, "400 K": 0.893, "500 K": 0.94, "600 K": 0.968}}, "dielectric_response": {"method": "Perturbation theory in r²SCAN+rVV10 by our DFT code, on a shifted 2×2×2 mesh, with the ions' part from the harmonic modes at Γ. One soft mode can dominate that part in a cell.", "known_error": "These weren't themselves checked against measurements. In 356 oxide cells both constants were a median 2% above those of a method in VASP, whose static constant erred by about 25% against measured oxides. That one was 1.6 to 1.8 times too high for five of nine films with much La or Zr, and only 0.4 to 0.6 of the four highest measured constants, those of Nb₂O₅, SrTa₂O₆, LaLuO₃ and a bismuth borate.", "electronic_dielectric_constant": 4.52, "static_dielectric_constant": 18.3, "mean_born_charges_e": {"Ge": 4.27, "O": -2.45, "Ta": 6.26, "Ti": 5.03}}, "run_times": ["r²SCAN+rVV10 relaxation, perturbation theory with a field and Allen–Feldman sums in our DFT code (100 atoms): 579 s on 16 vCPUs (AMD EPYC)."]}